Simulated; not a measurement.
{"formula": "Gd3Mg3CuGa2", "space_group": "P-62m", "property": "electric field gradients and quadrupole couplings", "method": {"name": "r²SCAN", "program": "dft", "known_error": "In our tests on 74 crystals, none a known magnet or with a U, 83 quadrupole couplings lay typically 10% from the measured ones, but small ones can be far off, and in four salts with nearly degenerate d orbitals Fe's Mössbauer splittings were mostly 1.6 to 3 times too large."}, "notes": ["The gradients are for atoms at rest. Vzz is the tensor's principal value of largest size. A coupling is the size of eQVzz/h, for the isotope's tabulated quadrupole moment Q (Stone, IAEA, INDC(NDS)-0833, 2021).", "Spin–orbit coupling is left out, which can move the gradients at and beside Gd. In our tests it moved some heavy elements' by next to nothing, and Bi's in Bi₂Se₃ by over half.", "The gradient at Gd is less sure than the known error says: in our tests on three metals, Gd's was 0.4 to 1.6 times the measured one.", "The remaining notes are on the crystal's structure and ground state.", "r²SCAN can choose the wrong magnetic order in a metal."], "caution": "Some of these results are doubtful; see the notes after them.", "structure": {"cell": {"a": 7.319, "c": 4.372}, "sites": [["Gd", "3f", 0.4144, 0, 0], ["Mg", "3g", 0.7602, 0, 0.5], ["Cu", "1a", 0, 0, 0], ["Ga", "2d", "1/3", "2/3", 0.5]], "relaxed_in": "r²SCAN", "starting_structure": "a calculated one from the Open Quantum Materials Database"}, "values": {"sites": {"Gd": {"Vzz_1e21_V_per_m2": -10.3, "asymmetry": 0.95, "isotope": "155Gd", "quadrupole_coupling_size_MHz": 317, "highest_NQR_line_MHz": 181}, "Mg": {"Vzz_1e21_V_per_m2": -0.05, "asymmetry": 0.28, "isotope": "25Mg", "quadrupole_coupling_size_MHz": 0.257, "highest_NQR_line_MHz": 0.076}, "Cu": {"Vzz_1e21_V_per_m2": 0.51, "asymmetry": 0.71, "Vzz_axis": "along c", "isotope": "63Cu", "quadrupole_coupling_size_MHz": 2.72, "highest_NQR_line_MHz": 1.47}, "Ga": {"Vzz_1e21_V_per_m2": -5.37, "asymmetry": 0.13, "isotope": "69Ga", "quadrupole_coupling_size_MHz": 22.2, "highest_NQR_line_MHz": 11.1}}}, "ground_state": {"method": "r²SCAN", "program": "dft", "energy_above_hull_meV_per_atom": 0, "magnetic_order": "antiferromagnetic"}, "notes_on_the_results": {"notes": ["At Cu, a coarser mesh of k-points changes the gradient by 15%.", "By Löwdin's projections, Cu's d orbitals hold 9.78 electrons, and dxy + dx²−y² − (dxz + dyz)/2 − dz² is −0.02, with z along the axis of Vzz. These counts move charge from anions to cations, so they compare only between sites with like neighbours, and to about 0.03 electron. A positive imbalance makes Vzz more positive, but uneven p orbitals, which aren't counted, often outweigh it.", "At Gd, Mg and Ga, a coarser mesh of k-points may change the gradient by up to a quarter, or by 0.04 × 10²¹ V/m² where it is small.", "The gradients are those of the magnetic state, whose order, uneven filling of the orbitals or slight distortion can give a site a gradient or an asymmetry that the structure's symmetry forbids. Where it makes a site's atoms differ, the largest is given. Vzz runs from −0.05 to +0.03 at Mg and from −5.37 to −4.88 at Ga. An NQR line leaves out the hyperfine field of that order, which would split it.", "Where the asymmetry is near 1, Vzz's sign and axis say little."]}, "run_times": {"this_property": ["r²SCAN single point with electric field gradients, 2 runs (18 atoms, spin-polarised): 4.6 min (576 k-points) and 7.3 min (240 k-points) on 16 vCPUs (Intel Xeon).", "r²SCAN single point (18 atoms, 240 k-points, spin-polarised): 2.6 min on 16 vCPUs (Intel Xeon).", "Together these used 3.9 vCPU-hours."]}}